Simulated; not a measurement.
{"title": "F₂ breaking the Ge–Si dimer bond of (*Si)₂(*SiH)GeH, on Si(100)-(2×1), with one H on each dimer atom", "sort": "cleavage of a dimer bond", "process": "chemical etching, by neutral molecules or atoms in a vacuum, with no ions, light or solvent", "equation": "(*Si)₂(*SiH)GeH + F₂(g) → (*Si)₂GeHF + *SiHF", "notation": "A star marks an atom that is bound to the rest of the solid, a dot a dangling bond, and (g) one molecule or atom in the gas.", "surface": "Si(100)-(2×1), with one H on each dimer atom. Ge took the place of the reacting Si atom.", "molecules": ["F₂, fluorine"], "series": [{"series": "A molecule breaks one of a surface atom's bonds (the proton's relay: none; the surface: Si(100)-(2×1), with one H on each dimer atom; the site: 1; the bond: to *SiH (a dimer bond); the atom's end groups: H; the atom's bonds to the solid: 3; the reacting element: Ge)", "what_changes": "the etchant", "here": "F₂"}, {"series": "A molecule breaks one of a surface atom's bonds (the etchant: F₂; the proton's relay: none; the surface: Si(100)-(2×1), with one H on each dimer atom; the site: 1; the atom's end groups: H; the atom's bonds to the solid: 3; the reacting element: Ge; the kind of bond: one to the solid)", "what_changes": "the bond", "here": "to *SiH (a dimer bond)"}, {"series": "A molecule breaks one of a surface atom's bonds (the etchant: F₂; the proton's relay: none; the surface: Si(100)-(2×1), with one H on each dimer atom; the site: 1; the bond: to *SiH (a dimer bond); the atom's end groups: H; the atom's bonds to the solid: 3)", "what_changes": "the reacting element", "here": "Ge"}], "method": {"slab": "The slab was cut from the bulk crystal, with 7 atomic layers and an H-capped back. The lowest 2 layers and their H are held. For this record DFT relaxed all but the 32 held atoms of the slab's 80 (GeSi₅₅H₂₄), in a periodic cell of 10.87 by 10.87 Å at 90° (1.18 nm²) that is 25 Å high.", "dft": "Plane-wave PAW DFT, with a cutoff of 570 eV (around which the plane waves fade out), a 2×2 mesh of k-points shifted from Γ by 0.5 and 0.5 of a step, Gaussian smearing of 0.01 eV and a dipole correction. Each gas is one molecule in a box, at the same cutoff. Structures were converged on r²SCAN+rVV10's own forces, to 0.03 eV/Å unless a doubt says otherwise, by our optimiser, in which a learned potential only chooses the next point. Each energy is then a single point with a search for lower electronic states, magnetic ones included. The values in HSE06-D3(BJ), rev-vdW-DF2, RPBE and ωB97M-V are such single points on r²SCAN+rVV10's structures, and not those methods' own minima or saddles. RPBE has no dispersion term, so can put a state that dispersion binds, as it does a large adsorbed molecule, far too high.", "search": "Paths were searched with the potential PET-MAD (PET-MAD-S 1.6, learned from r²SCAN without spin), with D3(BJ) added. From 1 choice of reacting atoms it relaxed 80 poses with the bonds half made, tried to climb from 16 of them to saddles, and drove the bonds from 26 other starts, and found 5 paths, repeats included. One of the lowest paths was then tried in DFT. A path, or another reaction altogether, may exist. Beside those counts, a second search from 40 new starts, with another learned potential, offered DFT no further path. Paths that begin after some other reaction were refused. Products with no other broken bond were also sought from every side of the bond. In a further try DFT led the etchant to the bond along 2 open lines, which PET-MAD had helped to choose. On a line, one of the etchant's atoms was held near points 0.2 Å apart while the rest relaxed roughly, and was then let go. Saddles were sought freely from the humps of any line that ended as asked. Of 2 starts, none gave the step's new bonds with no other change, and 2 took the etchant to another atom or bond.", "zero_point_terms": "They are harmonic, from the vibrations of 12 atoms at and around the reacting bonds, with all the others held.", "warnings": "The optimiser's points go through the program's interface for dynamics, which can warn of a trajectory's energy whenever the search jumps to an unrelated structure. A real change of electronic state at a given structure shows against its single point, and is then listed as a doubt."}, "known_errors": ["Where 17 saddles from the same search were set against experiments, mostly for small molecules on silicon and metals, r²SCAN+rVV10's energy from the gas was off by 0.38 eV on average (70% of their mean size), and too low in 16. Against seven measured activation energies of eliminations from silanes, halodisilanes and germanes in the gas, r²SCAN+rVV10 with zero-point terms was off by 0.18 eV on average (8%), and missed our mark on the changes between like reactions (0.28 eV off, or about 100% of their mean size). On those molecules ωB97M-V (7%) and CCSD(T) (5%) met our marks. The highest step of one atom's removal didn't predict the measured activation energies of eight whole etches of Si and SiO₂, and missed our mark. Three of those, all by halogens or their atoms, had a stage for which no path to a stable product was found, and the other five were off by 0.8 eV on average (about 80%).", "In a random 44 steps with a whole barrier, a harder search from another seed moved that by a mean 0.04 eV (3%), and lowered no highest saddle by over 0.05 eV, but in two it found only a barrier 0.3 or 0.5 eV (5 or 48%) higher. Of eight with a partial or stray path, it lowered one by 1.05 eV (75% of those barriers' mean). Of 11 with no barrier, it gave a saddle in one. ", "Energies are electronic ones, extrapolated to no smearing, with no zero-point, thermal or entropy terms and no spin–orbit coupling. They hold for this slab and coverage, and the slab's size wasn't varied for this case."], "doubts": ["In this step both of the molecule's halves form new bonds. A step in which one atom is taken and the rest escapes as a radical wasn't searched, and may be easier.", "This is the flat monohydride, whereas a wafer that was last cleaned in HF is rougher and richer in H."], "reacting_bonds": {"mechanism_searched": "The reacting Ge atom gains F, and the Si atom from which it parts gains F.", "where_the_product's_search_began": "directly", "bonds_to_form": ["Ge49–F81", "Si52–F82"], "bonds_to_break": ["F81–F82", "Ge49–Si52"]}, "outcome": "No path for this step was found, so the barrier is unknown. The search ended thus: “The etchant had already reacted where the path began.” The product is the lowest that a separate search with the potential found, relaxed by DFT. That was the first search's, and a lower one was then found.", "values": [{"quantity": "barrier", "definition": "No path was found.", "eV": null}, {"quantity": "reaction energy", "definition": "The energy of the surface after the step less that of the reactants apart. It's negative where the step releases energy.", "eV": {"r²SCAN+rVV10": -7.01, "HSE06-D3(BJ)": -6.84, "rev-vdW-DF2": -6.68, "RPBE": -6.11, "ωB97M-V": -7.09}, "agreement": "The slab's 4 methods with dispersion agree on the sign, and span 0.41 eV, or 6% of r²SCAN+rVV10's value. RPBE, without dispersion, has the same sign as r²SCAN+rVV10.", "zero_point_term_to_add_eV": {"r²SCAN+rVV10": 0.07}}, {"quantity": "reaction energy to the lowest product found", "definition": "The same equation's energy, to the lowest product of a separate search over sites and conformers, which a learned potential proposed and DFT relaxed. No path to that product was calculated. This case's series take this value. Its route or site: directly. In it Ge49 is bonded to H73, F81, Si48 and Si41; Si52 is bonded to H76, F82, Si44 and Si43; F81 is bonded to Ge49; F82 is bonded to Si52.", "eV": {"r²SCAN+rVV10": -7.17, "HSE06-D3(BJ)": -6.99, "rev-vdW-DF2": -6.84, "RPBE": -6.25, "ωB97M-V": -7.27}, "agreement": "The slab's 4 methods with dispersion agree on the sign, and span 0.43 eV, or 6% of r²SCAN+rVV10's value. RPBE, without dispersion, has the same sign as r²SCAN+rVV10."}], "states": {"about": "All of these are r²SCAN+rVV10's, unless a key names another method. An atom's number is its place in the cell, and a bonded neighbour is any atom within about 1.3 times the sum of the covalent radii, which at a saddle can be a mere contact. Energies count from the surface before the step, with any arriving gas far away. Stiff vibrations are the harmonic ones above 1300 cm⁻¹, of the atoms around the reacting bonds alone. Bader's charges are left out where their basins were doubtful, and on a slab with covalent bonds between like atoms, where their signs can mislead. Löwdin's are on another scale, and are too positive by the electrons that their orbitals miss, as their mean shows. A slab's gap and edges are those of the whole thin slab at its k-points, surface states and underside included, so they aren't the material's own. Those points omit Γ, so they can overstate even the slab's gap, and serve only to compare states. Where a molecule has no bound empty level, its LUMO is a state of its box. The dipole is the whole cell's, and is positive where its positive end is on top.", "in_order": [{"state": "the surface before the step", "is": "a minimum", "lengths_Å": {"Ge49–Si52": 2.45}, "stiff_vibrations_per_cm": [2065, 2160], "bonded_neighbours_Å": {"Ge49": "H73 1.54, Si48 2.39, Si41 2.39, Si52 2.45", "Si52": "H76 1.49, Si43 2.35, Si44 2.35, Ge49 2.45"}, "loewdin_charges_e": {"Ge49": 0.03, "Si52": 0.18, "mean of all atoms": 0.04}, "gap_eV": {"r²SCAN+rVV10": 1.7, "HSE06-D3(BJ)": 2.12}, "band_edges_from_the_vacuum_eV": {"r²SCAN+rVV10": {"highest_filled": -5.23, "lowest_empty": -3.53}, "HSE06-D3(BJ)": {"highest_filled": -5.47, "lowest_empty": -3.34}}, "dipole_e_Å": 0.04}, {"state": "the arriving gas", "is": "a molecule of F₂", "lengths_Å": {"F81–F82": 1.4}, "bonded_neighbours_Å": {"F81": "F82 1.40", "F82": "F81 1.40"}, "loewdin_charges_e": {"F81": 0.02, "F82": 0.02, "mean of all atoms": 0.02}, "homo_lumo_gap_eV": {"r²SCAN+rVV10": 4.73, "HSE06-D3(BJ)": 7.19}}, {"state": "the surface after the step", "is": "a minimum", "energy_eV": -7.01, "lengths_Å": {"Ge49–F81": 1.77, "Si52–F82": 1.6, "F81–F82": 2.53, "Ge49–Si52": 4.26}, "stiff_vibrations_per_cm": [2063, 2132], "bonded_neighbours_Å": {"Ge49": "H73 1.54, F81 1.77, Si48 2.38, Si41 2.38", "Si52": "H76 1.50, F82 1.60, Si43 2.35, Si44 2.35", "F81": "Ge49 1.77", "F82": "Si52 1.60"}, "loewdin_charges_e": {"Ge49": 0.61, "Si52": 0.85, "F81": -0.49, "F82": -0.47, "mean of all atoms": 0.04}, "gap_eV": {"r²SCAN+rVV10": 1.69, "HSE06-D3(BJ)": 2.13}, "band_edges_from_the_vacuum_eV": {"r²SCAN+rVV10": {"highest_filled": -5.56, "lowest_empty": -3.87}, "HSE06-D3(BJ)": {"highest_filled": -5.82, "lowest_empty": -3.7}}, "dipole_e_Å": -0.19}]}, "structures": {"about": "Positions in Å of the reacting groups and the atoms that hold them, with the vacuum along +z. The minima and saddles are r²SCAN+rVV10's. The slab is periodic in its plane, so two bonded atoms may be printed a cell apart.", "the surface before the step": "Si41 4.17 6.74 13.72; Si43 4.00 1.43 13.73; Si44 6.72 4.15 13.73; Si48 1.42 3.99 13.72; Ge49 3.22 4.93 14.98; Si52 4.95 3.20 14.95; H73 2.83 5.32 16.41; H76 5.34 2.82 16.34", "the surface after the step": "Si41 4.15 6.82 13.70; Si43 4.02 1.40 13.77; Si44 6.75 4.13 13.77; Si48 1.34 4.00 13.70; Ge49 2.71 5.45 14.99; Si52 5.72 2.43 15.03; H73 1.97 6.18 16.13; H76 6.78 1.38 14.99; F81 3.81 4.35 15.85; F82 5.51 2.64 16.60"}, "run_times": ["r²SCAN+rVV10 relaxation, with the learned potential PET-MAD choosing the steps, 6 runs (80 to 82 atoms): 50 to 86 s each on 16 vCPUs (AMD EPYC, Intel Xeon).", "r²SCAN+rVV10 single point, with a search for lower electronic states, 8 runs (80 to 82 atoms): 64 to 297 s each on 16 vCPUs (AMD EPYC, Intel Xeon).", "search for the step's paths with the learned potential PET-MAD and D3(BJ), 2 runs (82 atoms): 686 to 4,886 s each on 16 vCPUs (AMD EPYC).", "starts for a second search with the learned potential PET-MAD and D3(BJ), 2 runs (82 atoms): 193 to 323 s each on 8 vCPUs (AMD EPYC).", "searches for saddles and their ends with a learned potential, and not DFT, 2 runs (82 atoms): 46 to 133 s each on one shared H100.", "r²SCAN+rVV10 relaxation of a molecule in the DFT code, with the learned potential PET-MAD choosing the steps (2 atoms): 16 s on 8 vCPUs (AMD EPYC).", "r²SCAN+rVV10 single point of a molecule in the DFT code, with a search for lower electronic states (2 atoms): 18 s on 8 vCPUs (AMD EPYC).", "r²SCAN+rVV10 search for saddles and their ends in the DFT code, with the learned potential PET-MAD choosing the steps, 2 runs (82 atoms): 248 to 1,240 s each on 16 vCPUs (AMD EPYC).", "search for the lowest product with the learned potential PET-MAD and D3(BJ) (82 atoms): 365 s on 16 vCPUs (AMD EPYC).", "rev-vdW-DF2 single point of a molecule in the DFT code, with a search for lower electronic states (2 atoms): 8 s on 8 vCPUs (AMD EPYC).", "RPBE single point of a molecule in the DFT code, with a search for lower electronic states (2 atoms): 5 s on 8 vCPUs (AMD EPYC).", "HSE06-D3(BJ) single point of a molecule in the DFT code, with a search for lower electronic states (2 atoms): 14 s on 8 vCPUs (AMD EPYC).", "ωB97M-V single point of a molecule in the DFT code, with a search for lower electronic states (2 atoms): 33 s on 8 vCPUs (AMD EPYC).", "rev-vdW-DF2 single point, with a search for lower electronic states, 4 runs (80 to 82 atoms): 54 to 89 s each on 16 vCPUs (AMD EPYC, Intel Xeon).", "RPBE single point, with a search for lower electronic states, 4 runs (80 to 82 atoms): 30 to 46 s each on 16 vCPUs (AMD EPYC, Intel Xeon).", "HSE06-D3(BJ) single point, with a search for lower electronic states, 3 runs (80 to 82 atoms): 15 to 18 s each on one H200.", "ωB97M-V single point, with a search for lower electronic states, 3 runs (80 to 82 atoms): 36 to 38 s each on one H200.", "r²SCAN+rVV10 force constants by finite differences in the DFT code, 3 runs (80 to 82 atoms): 788 to 1,122 s each on 16 vCPUs (AMD EPYC 9755).", "r²SCAN+rVV10 force constants by finite differences in the DFT code (2 atoms): 20 s on 8 vCPUs (AMD EPYC).", "search for open lines to the bond with the learned potential PET-MAD and D3(BJ) (82 atoms): 567 s on 16 vCPUs (AMD EPYC).", "r²SCAN+rVV10 search for a direct attack in the DFT code, with the learned potential PET-MAD choosing the steps, 2 runs (82 atoms): 124 to 467 s each on 16 vCPUs (AMD EPYC, Intel Xeon).", "search for an intact product with the learned potential PET-MAD and D3(BJ) (82 atoms): 363 s on 16 vCPUs (Intel Xeon).", "HSE06-D3(BJ) single point, with a search for lower electronic states (82 atoms): 288 s on 16 vCPUs (AMD EPYC).", "ωB97M-V single point, with a search for lower electronic states (82 atoms): 933 s on 16 vCPUs (AMD EPYC)."]}